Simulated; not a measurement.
{"formula": "La2O2S", "space_group": "P-3m1", "property": "dielectric response", "method": {"name": "r²SCAN perturbation theory, at 0 K", "program": "dft", "known_error": "In our tests against measurements, in r²SCAN, electronic permittivities of main-group and closed-shell compounds were typically 4% too high (65 crystals), and static ones under 20 were 4% off (85, mostly measured at room temperature)."}, "notes": ["The indices and the reflectance, at normal incidence, hold well below the gap and above the vibrations, and the polarisability is by Clausius and Mossotti's relation. A single permittivity is a mean over directions, and the single index and the reflectance follow from the mean electronic permittivity. The principal indices are listed lowest first, and the birefringence is their spread.", "Tensors have x along a and y in the plane of a and b, and a Born tensor is that of the atom at its site's listed position, with a row for each direction of the field.", "The listed frequencies are harmonic, at Γ and transverse, with each degenerate set given once. Stability away from Γ wasn't calculated.", "The remaining notes are on the crystal's structure and ground state.", "The gap in r²SCAN is typically 20 to 30% too narrow, by our tests."], "values": {"static_permittivity": 16.1, "electronic_permittivity": 4.87, "ionic_permittivity": 11.2, "refractive_index": 2.21, "principal_refractive_indices": [2.201, 2.201, 2.216], "birefringence": 0.016, "reflectance_below_the_gap": 0.141, "electronic_polarisability_Å3_per_formula_unit": 13.4, "static_permittivity_tensor": [[16.3, 0, 0], [0, 16.3, 0], [0, 0, 15.7]], "electronic_permittivity_tensor": [[4.84, 0, 0], [0, 4.84, 0], [0, 0, 4.91]], "born_charges_e": [{"site": "La", "mean": 4.05, "tensor": [[3.99, 0, 0], [0, 3.99, 0], [0, 0, 4.15]]}, {"site": "O", "mean": -2.85, "tensor": [[-2.84, 0, 0], [0, -2.84, 0], [0, 0, -2.87]]}, {"site": "S", "mean": -2.39, "tensor": [[-2.31, 0, 0], [0, -2.31, 0], [0, 0, -2.57]]}], "infrared_active_frequencies_cm-1": [189, 215, 290, 408], "permittivity_that_each_adds": [3.64, 2.93, 3.99, 0.65], "other_optical_frequencies_cm-1": [103, 196, 343, 386], "highest_polar_longitudinal_frequency_cm-1": 521}, "measured": ["Measured: electronic permittivity 4.67.", "Measured: refractive index 2.2 (hexagonal, single crystal).", "Measured: refractive index 2.21."], "structure": {"cell": {"a": 4.059, "c": 6.962}, "sites": [["La", "2d", "1/3", "2/3", 0.2807], ["O", "2d", "1/3", "2/3", 0.6277], ["S", "1a", 0, 0, 0]], "relaxed_in": "r²SCAN", "starting_structure": "a measured one from the Crystallography Open Database"}, "ground_state": {"method": "r²SCAN", "program": "dft", "energy_above_hull_meV_per_atom": 0, "magnetic_order": "none"}, "notes_on_the_results": {"notes": ["Of the 11.2 that the ions add to the mean permittivity, 3.99 comes from the vibration at 290 cm⁻¹ (kinetic energy 90% O), 3.64 from that at 189 cm⁻¹ (87% S and 12% La) and 2.93 from that at 215 cm⁻¹ (74% S and 16% La). The polar vibrations' mean frequency, weighted by what each adds and taken over inverse squares, is 227 cm⁻¹.", "The lowest optical vibration's kinetic energy is 99% La, and the highest one's 81% O and 16% S.", "The structure's symmetry forbids piezoelectricity."]}, "run_times": {"this_property": ["r²SCAN DFPT Γ-point phonons, permittivity and Born charges with their ground state (5 atoms, 144 k-points, 144-point k-mesh for the field's response in a reduced basis): 1.9 min on 4 vCPUs (AMD EPYC)."]}}